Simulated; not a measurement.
{"formula": "Ba5Sb3", "space_group": "P6_3/mcm", "property": "surface energy and band edges", "of": {"face": "(0 0 0 1)", "terminations": ["Ba3Sb3, with 2 Ba at 1.94 Å beneath it as cut", "2 Ba, with Ba3Sb3 at 1.94 Å beneath it as cut"]}, "method": {"name": "r²SCAN+rVV10 on a slab", "program": "dft"}, "notes": ["The cut breaks 9.1 Ba–Ba (3.88 to 4.27 Å) and 6.9 Ba–Sb (3.66 Å) bonds per nm², besides 6.9 Ba–Sb (4.10 Å) contacts, for the two new faces together.", "The slab's two sides differ, so its energy and stress are their means, and any pair of numbers is in the order of the terminations.", "The slab is bare and stoichiometric. A learned potential (PET-OMat) chose its cut.", "The values leave out spin–orbit coupling.", "The remaining notes are on the crystal's structure and ground state.", "r²SCAN+rVV10 can choose the wrong magnetic order, or give one to a crystal that really has none."], "caution": "Some of these results are doubtful; see the notes after them.", "structure": {"cell": {"a": 10.052, "c": 7.751}, "sites": [["Ba", "4d", "1/3", "2/3", 0], ["Ba", "6g", 0.2559, 0, 0.25], ["Sb", "6g", 0.6096, 0, 0.25]], "relaxed_in": "r²SCAN+rVV10", "starting_structure": "a calculated one from the Materials Project", "slab": {"atoms": 48, "thickness_A": 23.3, "surface_cell": {"a": 10.05, "b": 10.05, "gamma": 120.0}}}, "values": {"mean_surface_energy_J_per_m2": null, "ionisation_energy_eV": null, "electron_affinity_eV": null}, "ground_state": {"method": "r²SCAN+rVV10", "program": "dft", "energy_above_hull_meV_per_atom": 0, "magnetic_order": "ferromagnetic", "kind_of_order_is_decided_in_this_method": false}, "notes_on_the_results": {"notes": ["As cut, the slab seems to have an electric field inside, from a polar cut or from charge that passes between its sides, and it wasn't relaxed. Another termination of this face needn't have one. Such a field tilts a slab's levels, and makes its energy depend on its thickness. So its figures are unreliable, and none is given as a value.", "The remaining notes are on the crystal's structure and ground state.", "The magnetic order is undecided, since a rougher run with opposed spins, which are slight within the atomic spheres, ended near or below parallel spins and wasn't followed up.", "In r²SCAN+rVV10, a gap as narrow as this crystal's is often half the real one, or less."], "on_the_method": {"known_error": "None applies, since it gives no value."}}, "run_times": {"this_property": ["The learned potential PET-OMat, first guess at the structure, which DFT may not use (16 atoms): 10 s on 4 vCPUs (Intel Xeon).", "The learned potential PET-OMat, screening and relaxations of candidate slabs, 3 runs (at most 96 atoms): from 57 s (1 face) to 5.2 min (12 faces) on 16 vCPUs (AMD EPYC), summing to 7.3 min.", "r²SCAN+rVV10 single point, 22 runs (spin-polarised): from 14 s (16 atoms, 45 k-points) to 6.0 min (48 atoms, 30 k-points, cell with vacuum) on 16 vCPUs (AMD EPYC), summing to 47 min.", "r²SCAN+rVV10 single point (96 atoms, 24 k-points, spin-polarised, cell with vacuum): 20 min on 32 vCPUs (Intel Xeon).", "r²SCAN+rVV10 relaxation in a fixed cell, 10 runs (spin-polarised, cell with vacuum): from 45 s (32 atoms, 16 k-points, 2 steps) to 7.5 min (64 atoms, 6 k-points, 8 steps) on 16 vCPUs (AMD EPYC), summing to 23 min.", "HSE06 single point with band energies, 2 runs (16 atoms, 12 k-points, spin-polarised): 36 s (bands at 2 k-points) and 60 s (bands at 3 k-points) on 16 vCPUs (AMD EPYC).", "r²SCAN+rVV10 single point with band energies (16 atoms, 12 k-points, bands at 1 k-point, spin-polarised): 20 s on 4 vCPUs (AMD EPYC).", "r²SCAN+rVV10 single point with band energies (16 atoms, 36 k-points, bands at 1 k-point, spin-polarised): 13 s on 16 vCPUs (AMD EPYC).", "HSE06 single point, 2 runs (32 atoms, 4 k-points, spin-polarised, cell with vacuum): 28 to 29 min each on 32 vCPUs (AMD EPYC).", "HSE06 single point, unfinished (32 atoms, 6 k-points, spin-polarised, cell with vacuum): 5.0 h on 16 vCPUs (AMD EPYC).", "Together these used 142 vCPU-hours.", "These runs were for 5 cuts of its faces together."]}}